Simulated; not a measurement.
{"step": "CH3CH2CH2CH2* → CH3CH2CH2CH* + H*", "face": "CoSi(100)", "about": "Part of a network of reactions for the thermal atomic layer deposition of CoSi on itself. The slab was cut from the crystal at rev-vdW-DF2's lattice (a = 4.419 Å), and is 7.5 Å thick, with its lowest 50% of atoms held and Co and Si outermost. In rev-vdW-DF2 it had the lowest surface energy, by only 1 to 3%, of 29 endings of 6 low-index faces that aren't polar, each in its smallest cell, at chemical potentials midway between those of the film's equilibria with its two neighbouring solids. In rev-vdW-DF2's tests of this slab with Cl, CO and an adatom, a finer k-mesh than the energies' moved an energy of adsorption by up to 0.008 eV (0.5%), a wider cell (where the site was the same) by 0.005 eV (0.3%), and more held layers by 0.01 eV (0.7%), where the percentages are of those energies' mean size. The clean slab has no moment in rev-vdW-DF2, but r²SCAN+rVV10 has a magnetic state that is 20 meV an atom lower, which isn't used.", "method": "Plane-wave PAW DFT in our DFT code. rev-vdW-DF2 made the structures and vibrations, from starts that learned potentials proposed, and r²SCAN+rVV10, optB88-vdW and RPBE are single points on those structures. optB88-vdW is close kin to rev-vdW-DF2, so their agreement shows little, and RPBE has no dispersion, so it binds large fragments too weakly. A star marks what is adsorbed. Each fragment is alone in its cell on a clean face, where a film that grows is crowded and rough. Energies are electronic, with no zero-point energy unless they say so. The slab is Co48Si48, with its lowest 48 atoms held, in a cell of 1.17 nm² by 25 Å, with a dipole correction. Its k-mesh is 2×2 shifted for structures and 3×3 for energies, which are extrapolated from a Gaussian smearing of 0.2 eV. Each energy had a search for lower electronic states. rev-vdW-DF2's also tested for a magnet, and the other methods have spin only where it found one. Wavenumbers are with the slab held still, so by the reduced mass the stretch of a bond to one of its atoms is too low, by up to about half where that atom is much the lighter. Reactants and products are each at their lowest found, and apart, from runs that aren't among those timed here. Atoms count as bonded within 1.22 times the sum of their covalent radii plus 0.1 Å, and hollows of different stacking aren't told apart.", "search": "The learned potential PET-MAD began 18 scans and 40 guesses with the bonds half made, and refined the lowest, which it also tried at 24 other places. Another learned potential climbed from 32 copies of the lowest tops. DFT tried 3 of the lowest paths, and a lower one may exist. Moves between sites and conformers are taken to be faster than the step. One calculator jumped between all these structures, which is the likely cause of any warning on its trajectory's energy.", "known_errors": ["Against 15 barriers of small molecules on Ru, Rh, Ir and NiAl, derived from measurements (three are those of functionals that match molecular beams, one of them RPBE), the mean absolute error was 0.41 eV (46% of the mean size) in rev-vdW-DF2, 0.50 (55%) in r²SCAN+rVV10, 0.35 (39%) in optB88-vdW and 0.16 (18%) in RPBE. On average rev-vdW-DF2 put the 7 from the gas 0.56 eV (77%) too low, the 5 splittings on the surface 0.29 eV (31%) too low and the 3 recombinations 0.28 eV (22%) too high. In rev-vdW-DF2, 29 differences between them of over 0.2 eV (0.87 on average) were 58% off, and 86% had the right sign. So rev-vdW-DF2 missed our pass mark (0.2 eV and 25%, with differences under 50% off and 85% right in sign). RPBE met it. Trends between faces are barely tested. No measured case had a halogen, a precursor or a large ligand, or was on Mo or a silicide.", "A random 162 steps were searched again on PET-MAD alone, about three times as hard and from another seed. In rev-vdW-DF2 its top was over 0.1 eV lower (about 14% of a typical barrier) in 24, and that much higher in 11. Only 10 of the lower ones were converged saddles that lead to the products, and those were at most 0.5 eV lower.", "As a test of the program alone, VASP made r²SCAN+rVV10 single points on the same structures for 1099 steps of smaller fragments without spin. Its barriers differed from our DFT code's by a mean 0.004 eV (0.6% of their mean size), and by at most 0.03."], "outcome": "The top is a saddle that was converged on DFT's forces, with a negative curvature along its mode. DFT relaxations from its two sides gave the structures before and after it. Those could stop at 0.05 eV/Å, so either may be a shelf and no true minimum.", "top_above_the_reactants_eV": {"rev-vdW-DF2": 0.53, "r²SCAN+rVV10": 0.53, "optB88-vdW": 0.57, "RPBE": 0.61, "range": "0.08 eV, 14% of their mean size (0.04 eV without RPBE)"}, "reaction_energy_eV": {"rev-vdW-DF2": 0.43, "r²SCAN+rVV10": 0.42, "optB88-vdW": 0.5, "RPBE": 0.39, "range": "0.11 eV, 25% of their mean size (0.08 eV without RPBE)", "signs": "agree"}, "rates": {"about": "By transition-state theory, at kT/h over the highest in free energy of the top and the two sides, with no tunnelling, diffusion or count of equivalent paths. Where two fragments meet, a constant is per site, and is to be multiplied by both coverages. The adsorbate's atoms vibrate harmonically on a rigid slab, with imaginary modes and those under 50 cm⁻¹ raised to that, which understates the entropy of what is loosely bound.", "°C": [200, 300, 400], "forward": {"rev-vdW-DF2_zero_point_change_to_the_top_eV": -0.1, "rev-vdW-DF2_prefactor_over_the_top_at_300_°C_per_s": "2.9e+12", "log10_rate_constant_per_s": {"rev-vdW-DF2": [7.9, 8.7, 9.3], "r²SCAN+rVV10": [7.9, 8.8, 9.4], "optB88-vdW": [7.4, 8.3, 9.0], "RPBE": [7.0, 8.0, 8.7], "range": [0.9, 0.8, 0.7], "range_without_RPBE": [0.5, 0.5, 0.4]}}, "backward": {"rev-vdW-DF2_zero_point_change_to_the_top_eV": 0.01, "rev-vdW-DF2_prefactor_over_the_top_at_300_°C_per_s": "4.8e+12", "log10_rate_constant_per_s": {"rev-vdW-DF2": [11.5, 11.7, 11.9], "r²SCAN+rVV10": [11.4, 11.6, 11.8], "optB88-vdW": [11.8, 12.0, 12.1], "RPBE": [10.2, 10.7, 11.0], "range": [1.6, 1.3, 1.1], "range_without_RPBE": [0.4, 0.4, 0.3]}}}, "in_rev-vdW-DF2": {"apart": {"CH3CH2CH2CH2*": "C to 1 Si", "CH3CH2CH2CH*": "C to 1 Co and 1 Si; C to 1 Co; H to 1 Co", "H*": "H to 1 Co and 1 Si"}, "along_the_path": {"before": {"eV_against_the_top_on_the_structures_mesh": -0.45, "parting_C1–H2_Å": 1.16, "bonded": "C to 1 Si; H to 1 Co (×2)"}, "top": {"eV_against_the_top_on_the_structures_mesh": 0.0, "parting_C1–H2_Å": 1.8, "bonded": "C to 1 Co and 1 Si; H to 1 Co (×2)"}, "after": {"eV_against_the_top_on_the_structures_mesh": -0.03, "parting_C1–H2_Å": 2.14, "bonded": "C to 1 Co and 1 Si; H to 1 Co (×2)"}}, "at_the_top": {"bonds_to_the_slab_Å": {"C1–Si(s)": [1.87], "C1–Co(s)": [2.1], "H2–Co(s)": [1.49], "H12–Co(s)": [1.82]}, "own_bonds_Å": {"C1–C4": 1.53, "C4–C7": 1.54, "C7–C10": 1.53}, "bader_charge_e": -0.83, "bader_charges_e": {"C1": -0.81, "C4": 0.06, "C7": 0.06, "C10": 0.0}, "work_function_eV": {"clean": 4.79, "with_it": 4.32}, "d_band_centre_of_the_bonded_atoms_when_clean_eV": -1.05, "largest_move_of_a_slab_atom_Å": 0.14, "wavenumbers_cm-1": "488i 68 98 117 164 217 276 363 372 402 522 567 758 836 872 906 955 1007 1048 1072 1172 1228 1257 1280 1303 1317 1409 1424 1425 1451 1967 2535 2908 2918 2942 2955 2975 2976 3023", "structure_Å": "C1 0.00 0.00 1.63; H2 -0.71 1.65 1.50; H3 -0.90 -0.43 2.10; C4 1.04 0.41 2.66; H5 0.56 1.08 3.41; H6 1.84 1.01 2.18; C7 1.68 -0.78 3.41; H8 0.90 -1.50 3.70; H9 2.12 -0.41 4.35; C10 2.79 -1.49 2.64; H11 3.57 -0.79 2.31; H12 2.34 -2.05 1.76; H13 3.27 -2.29 3.23; Si(s) 0.56 -0.87 0.07; Co(s) -0.48 1.32 0.07; Co(s) 2.70 -1.86 -0.02"}}, "run_times": ["a search for a fragment's poses with the learned potential PET-MAD (109 atoms): 602 s on 16 vCPUs (AMD EPYC).", "a search for a step's saddles with the learned potential PET-MAD (109 atoms): 2,171 s on 16 vCPUs (AMD EPYC).", "rev-vdW-DF2 search for a saddle and its ends in our DFT code, with the learned potential PET-MAD choosing the steps (109 atoms): 761 s on 16 vCPUs (AMD EPYC).", "rev-vdW-DF2 relaxation of a slab in our DFT code (96 atoms): 26 s on 16 vCPUs (AMD EPYC).", "rev-vdW-DF2 single point on a slab in our DFT code, with a search for lower electronic states, 3 runs (96 to 109 atoms): 18 to 639 s each on 16 vCPUs (AMD EPYC).", "r²SCAN+rVV10 single point on a slab in our DFT code, with a search for lower electronic states, 2 runs (96 to 109 atoms): 173 to 207 s each on 16 vCPUs (AMD EPYC).", "optB88-vdW single point on a slab in our DFT code, with a search for lower electronic states, 2 runs (96 to 109 atoms): 42 to 75 s each on 16 vCPUs (AMD EPYC).", "RPBE single point on a slab in our DFT code, with a search for lower electronic states, 2 runs (96 to 109 atoms): 36 to 72 s each on 16 vCPUs (AMD EPYC).", "searches for saddles and their ends with a learned potential, and not DFT (109 atoms): 11 s on one shared H100.", "rev-vdW-DF2 force constants of an adsorbate by finite differences in our DFT code, 3 runs (109 atoms): 575 to 807 s each on 16 vCPUs (AMD EPYC)."]}